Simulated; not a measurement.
{"material": "Ni(111) on BN(110) (zinc blende structure)", "family": "metal films on covalent crystals", "design": {"metal": "Ni(111)", "substrate": "cBN(110)"}, "interface": "Ni(111) on BN(110) (zinc blende structure)", "metal_structure": "fcc", "model": "A clean film on a clean face, at 0 K. It is strained to a common cell with at least six of its atoms to a layer, and never to a smaller one or a multiple of that, even where the two lattices match, so it usually meets the face at many different sites. The work of adhesion is the work to part them, or twice the metal's surface energy if that is less. The contact angle follows from it by the Young–Dupré equation.", "method": "r²SCAN+rVV10 with PAW at 450 eV, in the DFT code. The learned potential PET-MAD searched for the face's reconstruction and the film's placing, and DFT relaxed the lowest that it found, with the ceramic's lower half held and the film's outer layers rigid. There is no dipole correction. Each material's crystal and surface energy, and an insulator's band edges, were calculated once beforehand, and aren't among this design's timed runs.", "check_against_measurements": {"summary": "This method failed its check. The work of adhesion was compared with published wetting, mostly read at second hand. Nearly all is of liquid drops, whose works were divided by 0.78, the median ratio of the liquids' measured tensions to the calculated surface energies. On 27 pairs, changes were 0.65 J/m² off, where 0.45 was allowed and predicting none gives 0.61, and the values were 0.7 J/m² too high on average, perhaps because the measured faces were oxidised. Changes of metal on one crystal were 0.44 off, against 0.70, and changes of crystal 0.92, against 0.36. The angle was not scored, and the height and the barrier are unchecked. Only six of the listed crystals were compared, and no film of Sb, Bi or a compound.", "properties": {}}, "warnings": ["The pair was screened for reactions by a potential with no spin, which can miss this metal's."], "work_of_adhesion_J_per_m2": 2.1, "work_to_part_J_per_m2": 2.1, "work_to_part_before_sides_relax_J_per_m2": 2.99, "work_to_part_by_PET_MAD_J_per_m2": 1.78, "given_back_as_sides_relax_J_per_m2": {"film": 0.07, "ceramic": 0.82}, "contact_angle_degrees": 99, "metal_surface_energy_J_per_m2": 2.47, "ceramic_surface_energy_mean_of_both_faces_J_per_m2": 3.31, "first_layer_above_highest_ceramic_atom_angstrom": 1.85, "first_layer_to_nearest_ceramic_atom": {"Ni–B": {"least_angstrom": 2.07, "mean_angstrom": 2.31, "film_atoms": 11, "film_atoms_near_the_least": 7, "near_means_within_angstrom": 0.35}, "Ni–N": {"least_angstrom": 1.91, "mean_angstrom": 2.26, "film_atoms": 11, "film_atoms_near_the_least": 6, "near_means_within_angstrom": 0.35}}, "in_the_top_angstrom_of_a_cell_of_the_bare_face": "1 N and 1 B", "area_angstrom2": 55.2, "film_principal_strains": [0.014, -0.0491], "angle_as_laid_between_film_shortest_in_plane_bond_and_face_shortest_repeat_degrees": 8.0, "k_mesh": [4, 3, 1], "electron_barrier_with_HSE06_edges_eV": 3.16, "ceramic_HSE06_gap_on_its_mesh_eV": 5.8, "barrier_range_over_the_middle_atoms_eV": 0.26, "barrier_definition": "The bulk's HSE06 conduction edge, lined up on the electrostatic potential at the slab's middle atoms, less the slab's r²SCAN+rVV10 Fermi level. The range is the span of those atoms' line-ups. That span is between single sites of a thin, relaxed slab, and isn't the mean's error. In 173 test designs the innermost atoms alone moved the mean by at most about 0.25 eV.", "bulk_HSE06_and_r2SCAN_edges_seconds_on_16_CPUs": 7, "structure_relaxed_by_PET_MAD": {"cell_angstrom": [[5.101, 3.607, 0.0], [-5.101, 7.213, 0.0], [0.0, 0.0, 26.534]], "elements": ["B", "B", "B", "B", "B", "B", "N", "N", "N", "N", "N", "N", "B", "B", "B", "B", "B", "B", "N", "N", "N", "N", "N", "N", "B", "B", "B", "B", "B", "B", "N", "N", "N", "N", "N", "N", "B", "B", "B", "B", "B", "B", "N", "N", "N", "N", "N", "N", "B", "B", "B", "B", "B", "B", "N", "N", "N", "N", "N", "N", "B", "B", "B", "B", "B", "B", "N", "N", "N", "N", "N", "N", "B", "B", "B", "B", "B", "B", "N", "N", "N", "N", "N", "N", "Ni", "Ni", "Ni", "Ni", "Ni", "Ni", "Ni", "Ni", "Ni", "Ni", "Ni", "Ni", "Ni", "Ni", "Ni", "Ni", "Ni", "Ni", "Ni", "Ni", "Ni", "Ni", "Ni", "Ni", "Ni", "Ni", "Ni", "Ni", "Ni", "Ni", "Ni", "Ni", "Ni", "Ni", "Ni", "Ni", "Ni", "Ni", "Ni", "Ni", "Ni", "Ni", "Ni", "Ni"], "positions_angstrom": [[-1.275, 5.222, 5.712], [-1.275, 8.829, 5.712], [1.276, 1.615, 5.712], [1.276, 5.222, 5.712], [1.276, 8.829, 5.712], [3.826, 5.222, 5.712], [-2.55, 4.559, 5.5], [-2.55, 8.166, 5.5], [0.0, 0.953, 5.5], [0.0, 4.559, 5.5], [0.0, 8.166, 5.5], [2.551, 4.559, 5.5], [2.55, 7.201, 6.72], [-2.55, 7.201, 6.72], [0.0, 10.807, 6.72], [0.0, 3.594, 6.72], [0.0, 7.201, 6.72], [2.55, 3.594, 6.72], [-1.275, 6.325, 6.745], [3.826, 2.718, 6.745], [1.275, 2.718, 6.745], [1.275, 6.325, 6.745], [-3.825, 6.325, 6.745], [-1.275, 2.718, 6.745], [-1.275, 5.4, 8.065], [-1.275, 9.006, 8.065], [1.275, 1.793, 8.065], [1.275, 5.4, 8.065], [1.275, 9.006, 8.065], [3.826, 5.4, 8.065], [-2.55, 4.502, 8.053], [-2.55, 8.108, 8.053], [0.0, 0.895, 8.053], [0.0, 4.502, 8.053], [0.0, 8.108, 8.053], [2.55, 4.502, 8.053], [-2.55, 3.607, 9.327], [-2.55, 7.213, 9.327], [0.0, 0.0, 9.327], [-0.0, 3.607, 9.327], [-0.0, 7.213, 9.327], [2.55, 3.607, 9.327], [-1.275, 6.312, 9.327], [3.825, 2.705, 9.327], [1.275, 2.705, 9.327], [1.275, 6.312, 9.327], [-3.826, 6.312, 9.327], [-1.275, 2.705, 9.327], [-1.278, 5.405, 10.593], [-1.276, 9.011, 10.596], [1.277, 1.8, 10.596], [1.277, 5.408, 10.588], [1.272, 9.01, 10.596], [3.83, 5.408, 10.592], [-2.552, 4.508, 10.605], [-2.552, 8.111, 10.606], [0.002, 0.901, 10.604], [0.002, 4.511, 10.608], [-0.005, 8.11, 10.604], [2.554, 4.511, 10.602], [2.55, 7.205, 11.88], [-2.558, 7.192, 11.889], [0.004, 10.803, 11.888], [0.013, 3.601, 11.889], [-0.011, 7.194, 11.881], [2.563, 3.595, 11.885], [-1.287, 6.311, 11.893], [3.828, 2.718, 11.891], [1.284, 2.731, 11.892], [1.272, 6.33, 11.881], [-3.831, 6.313, 11.897], [-1.267, 2.737, 11.889], [-1.286, 5.312, 13.058], [-1.282, 8.94, 13.082], [1.285, 1.739, 13.079], [1.287, 5.326, 13.025], [1.255, 8.923, 13.08], [3.842, 5.34, 13.048], [-2.57, 4.513, 13.143], [-2.557, 8.146, 13.094], [0.01, 0.954, 13.08], [0.002, 4.549, 13.134], [-0.022, 8.122, 13.108], [2.566, 4.568, 13.076], [2.103, 7.165, 14.88], [5.676, 8.758, 14.96], [4.379, 6.738, 14.96], [1.091, 9.463, 15.075], [-0.232, 7.486, 14.93], [3.398, 9.163, 15.069], [0.137, 11.657, 14.981], [-1.231, 9.722, 15.04], [2.503, 11.375, 14.972], [-2.209, 11.986, 14.955], [1.558, 13.604, 15.008], [3.298, 7.734, 17.021], [1.883, 5.794, 16.946], [5.608, 7.411, 17.027], [2.354, 10.052, 17.056], [0.982, 8.064, 17.024], [4.681, 9.728, 17.004], [1.422, 12.32, 17.021], [0.026, 10.368, 17.06], [3.754, 11.995, 17.03], [-0.906, 12.657, 16.986], [-2.289, 10.691, 17.043], [4.562, 8.342, 19.033], [3.171, 6.375, 19.033], [1.78, 4.408, 19.033], [3.634, 10.637, 19.033], [2.243, 8.67, 19.033], [0.852, 6.703, 19.033], [2.707, 12.932, 19.033], [1.316, 10.965, 19.033], [-0.075, 8.998, 19.033], [0.389, 13.26, 19.033], [-1.002, 11.293, 19.033], [2.089, 7.249, 21.034], [5.798, 8.889, 21.034], [4.407, 6.921, 21.034], [1.162, 9.544, 21.034], [-0.23, 7.577, 21.034], [3.48, 9.216, 21.034], [0.234, 11.84, 21.034], [-1.157, 9.872, 21.034], [2.552, 11.512, 21.034], [-2.084, 12.167, 21.034], [1.625, 13.807, 21.034]]}, "structure_relaxed_by_DFT": {"cell_angstrom": [[5.101, 3.607, 0.0], [-5.101, 7.213, 0.0], [0.0, 0.0, 26.534]], "elements": ["B", "B", "B", "B", "B", "B", "N", "N", "N", "N", "N", "N", "B", "B", "B", "B", "B", "B", "N", "N", "N", "N", "N", "N", "B", "B", "B", "B", "B", "B", "N", "N", "N", "N", "N", "N", "B", "B", "B", "B", "B", "B", "N", "N", "N", "N", "N", "N", "B", "B", "B", "B", "B", "B", "N", "N", "N", "N", "N", "N", "B", "B", "B", "B", "B", "B", "N", "N", "N", "N", "N", "N", "B", "B", "B", "B", "B", "B", "N", "N", "N", "N", "N", "N", "Ni", "Ni", "Ni", "Ni", "Ni", "Ni", "Ni", "Ni", "Ni", "Ni", "Ni", "Ni", "Ni", "Ni", "Ni", "Ni", "Ni", "Ni", "Ni", "Ni", "Ni", "Ni", "Ni", "Ni", "Ni", "Ni", "Ni", "Ni", "Ni", "Ni", "Ni", "Ni", "Ni", "Ni", "Ni", "Ni", "Ni", "Ni", "Ni", "Ni", "Ni", "Ni", "Ni", "Ni"], "positions_angstrom": [[-1.275, 5.222, 5.712], [-1.275, 8.829, 5.712], [1.276, 1.615, 5.712], [1.276, 5.222, 5.712], [1.276, 8.829, 5.712], [3.826, 5.222, 5.712], [-2.55, 4.559, 5.5], [-2.55, 8.166, 5.5], [0.0, 0.953, 5.5], [0.0, 4.559, 5.5], [0.0, 8.166, 5.5], [2.551, 4.559, 5.5], [2.55, 7.201, 6.72], [-2.55, 7.201, 6.72], [0.0, 10.807, 6.72], [0.0, 3.594, 6.72], [0.0, 7.201, 6.72], [2.55, 3.594, 6.72], [-1.275, 6.325, 6.745], [3.826, 2.718, 6.745], [1.275, 2.718, 6.745], [1.275, 6.325, 6.745], [-3.825, 6.325, 6.745], [-1.275, 2.718, 6.745], [-1.275, 5.4, 8.065], [-1.275, 9.006, 8.065], [1.275, 1.793, 8.065], [1.275, 5.4, 8.065], [1.275, 9.006, 8.065], [3.826, 5.4, 8.065], [-2.55, 4.502, 8.053], [-2.55, 8.108, 8.053], [0.0, 0.895, 8.053], [0.0, 4.502, 8.053], [0.0, 8.108, 8.053], [2.55, 4.502, 8.053], [-2.55, 3.607, 9.327], [-2.55, 7.213, 9.327], [0.0, 0.0, 9.327], [0.0, 3.607, 9.327], [0.0, 7.213, 9.327], [2.55, 3.607, 9.327], [-1.275, 6.312, 9.327], [3.825, 2.705, 9.327], [1.275, 2.705, 9.327], [1.275, 6.312, 9.327], [-3.826, 6.312, 9.327], [-1.275, 2.705, 9.327], [-1.278, 5.401, 10.601], [-1.277, 9.007, 10.605], [1.278, 1.796, 10.603], [1.277, 5.403, 10.596], [1.27, 9.007, 10.605], [3.83, 5.404, 10.597], [-2.553, 4.505, 10.603], [-2.552, 8.109, 10.604], [0.002, 0.9, 10.603], [0.003, 4.508, 10.606], [-0.004, 8.108, 10.603], [2.555, 4.508, 10.602], [2.549, 7.201, 11.888], [-2.558, 7.186, 11.9], [0.004, 10.798, 11.899], [0.012, 3.598, 11.895], [-0.012, 7.19, 11.893], [2.565, 3.592, 11.896], [-1.284, 6.304, 11.894], [3.828, 2.716, 11.894], [1.283, 2.73, 11.892], [1.271, 6.321, 11.884], [-3.83, 6.309, 11.897], [-1.268, 2.734, 11.884], [-1.286, 5.316, 13.07], [-1.282, 8.937, 13.085], [1.285, 1.736, 13.074], [1.292, 5.33, 13.04], [1.254, 8.925, 13.087], [3.845, 5.346, 13.047], [-2.572, 4.511, 13.134], [-2.556, 8.144, 13.084], [0.01, 0.953, 13.073], [-0.003, 4.538, 13.14], [-0.021, 8.122, 13.101], [2.568, 4.567, 13.082], [2.083, 7.18, 14.888], [5.686, 8.81, 14.993], [4.384, 6.793, 14.925], [1.088, 9.49, 15.091], [-0.255, 7.51, 14.943], [3.389, 9.193, 15.076], [0.146, 11.696, 14.981], [-1.227, 9.763, 15.059], [2.496, 11.408, 14.975], [-2.193, 12.03, 14.976], [1.568, 13.653, 15.024], [3.29, 7.754, 17.028], [1.868, 5.815, 16.966], [5.601, 7.434, 17.035], [2.341, 10.071, 17.067], [0.976, 8.081, 17.034], [4.657, 9.744, 17.026], [1.421, 12.356, 17.021], [0.022, 10.396, 17.066], [3.751, 12.019, 17.036], [-0.908, 12.7, 16.975], [-2.29, 10.721, 17.052], [4.543, 8.345, 19.05], [3.152, 6.378, 19.05], [1.761, 4.41, 19.05], [3.616, 10.64, 19.05], [2.225, 8.673, 19.05], [0.834, 6.706, 19.05], [2.688, 12.935, 19.05], [1.297, 10.968, 19.05], [-0.094, 9.001, 19.05], [0.37, 13.263, 19.05], [-1.021, 11.296, 19.05], [2.07, 7.252, 21.051], [5.78, 8.891, 21.051], [4.388, 6.924, 21.051], [1.143, 9.547, 21.051], [-0.248, 7.58, 21.051], [3.461, 9.219, 21.051], [0.215, 11.842, 21.051], [-1.176, 9.875, 21.051], [2.534, 11.514, 21.051], [-2.103, 12.17, 21.051], [1.606, 13.81, 21.051]]}, "run_times": ["search of a film's placings with PET-MAD (128 atoms): 61 s on 16 vCPUs (Intel Xeon).", "r²SCAN+rVV10 relaxation of a slab (128 atoms): 308 s on 60 vCPUs (AMD EPYC).", "r²SCAN+rVV10 relaxation of a slab, 4 runs (44 to 84 atoms): 54 to 221 s each on 16 vCPUs (Intel Xeon).", "r²SCAN+rVV10 levels of a slab (128 atoms): 141 s on 60 vCPUs (AMD EPYC)."]}